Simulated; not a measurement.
{"formula": "Sr6Ag3Zn", "space_group": "P2_1/m", "property": "orbital make-up of the electronic states", "method": {"name": "r²SCAN, with Löwdin's projections of the states", "program": "our DFT code", "known_error": "In our tests on 61 crystals, our DFT code and VASP agreed within 0.05 eV on a centre and 1 point on a share nine times in ten, but another choice of orbitals often changes a share by 10 to 60% of itself, and typically moves a centre by 0.1 eV, or by 0.3 for an early metal's d and 0.7 for a metal's p."}, "notes": ["Our DFT code projects the states on free atoms' orbitals, made orthogonal by Löwdin's method, and our own script averages over energy, so counts and shares are approximate.", "A shell's centre is the mean energy of the middle 80% of its filled states, over all its element's atoms, and its marks are the means around their 10% and 90% points. Its count includes its share of the bonds, so a formally empty shell has one too.", "In our tests against measurement (in arXiv:1505.05245 and arXiv:2007.11150), r²SCAN put the d states of Zn and Cd 1.6 to 3.2 eV too high.", "Energies are from the Fermi level, and states are counted down to −12 eV, or −17 for Zn 3d. A shell may have gaps between its marks, so its centre is a mean and needn't be a level. Weight in a distant band can pull a mark far out, and the centre too.", "Densities of states are of both spins, and are converged to about 5%, except beside narrow peaks and in dips. Those at the Fermi level are averaged over about 0.1 eV, so beside a steep edge they take in its tail.", "The rest of the states lies in shells that aren't named, such as most elements' outer s, or in no orbital, as between the atoms. Most metals' empty p shells aren't projected on, so their neighbours' counts and shares take in part of that weight.", "The empty d shell of Sr is projected on for the shares, and not for the counts.", "The d shell of Sr is wide enough to take in part of the neighbours' states, so its weight at the Fermi level can be too high."], "values": {"filled_shells": {"Ag 4d": {"electrons_per_atom": 9.9, "centre_eV": -5.04, "lower_mark_eV": -5.4, "upper_mark_eV": -4.7}, "Zn 3d": {"electrons_per_atom": 10.0, "centre_eV": -7.33, "lower_mark_eV": -7.4, "upper_mark_eV": -7.3}}, "states_at_the_fermi_level_per_eV_per_atom": 0.72, "mean_states_per_eV_per_atom_in_ranges_from_the_fermi_level": {"−1.5 to 0 eV": 0.52, "−0.3 to 0 eV": 0.67, "0 to 0.3 eV": 0.74, "0 to 1.5 eV": 1.01}, "shares_at_the_fermi_level_percent": {"Sr 4d": 64, "Ag 4d": 1, "the rest": 35}, "states_at_the_fermi_level_per_eV_per_atom_of_its_element": {"Sr 4d": 0.77, "Ag 4d": 0.024, "Zn 3d": 0.005}}, "structure": {"cell": {"a": 12.072, "b": 4.556, "c": 14.597, "beta": 111.87}, "sites": [["Sr", "2e", 0.0173, 0.25, 0.3873], ["Sr", "2e", 0.064, 0.25, 0.9036], ["Sr", "2e", 0.3966, 0.25, 0.5802], ["Sr", "2e", 0.6576, 0.25, 0.9039], ["Sr", "2e", 0.661, 0.25, 0.201], ["Sr", "2e", 0.7438, 0.25, 0.6742], ["Ag", "2e", 0.1655, 0.25, 0.1561], ["Ag", "2e", 0.4237, 0.25, 0.9736], ["Ag", "2e", 0.8054, 0.25, 0.4684], ["Zn", "2e", 0.4156, 0.25, 0.2741]], "relaxed_in": "r²SCAN", "starting_structure": "a calculated one from the Alexandria database"}, "ground_state": {"method": "r²SCAN", "program": "our DFT code", "energy_above_hull_meV_per_atom": 56, "magnetic_order": "none"}, "notes_on_the_results": {"notes": ["Within 1.5 eV of the Fermi level the density of states, per eV and atom and averaged over about 0.1 eV, is highest (1.34) at +1.00 eV. Within 1.5 eV of the Fermi level it is lowest (0.39) at −1.30 eV."]}, "run_times": {"this_property": ["Our DFT code, r²SCAN single point with density of states, 2 runs (20 atoms, 96 k-points, 450-point k-mesh for the density of states): 2.8 to 3.8 min each on 16 vCPUs (Intel Xeon).", "Of these, the runs added for the analysis of the shells (methods run: r²SCAN) used 44 vCPU-minutes.", "Of these, the runs added for the analysis of the Fermi level (methods run: r²SCAN) used 60 vCPU-minutes.", "A calculation may also rest on runs that weren't added for it."]}}